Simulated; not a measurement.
{"formula": "Pd5PtSn2", "space_group": "Pbam", "property": "relaxed structure and formation energy", "method": {"name": "r²SCAN", "program": "our DFT code", "known_error": "On alloys and other crystals with few anions or none in our tests, it missed measured formation enthalpies by 0.05 eV per atom and volumes by 1.5% on average. Its competing phases and elements may have used any of our builds. Put on one zero, their energies agreed within 0.13 meV per atom in nine of ten, but about one magnetic run in fifty ended in another state."}, "notes": ["A learned potential took the relaxation's first steps, and DFT finished it. No distortion of lower symmetry was looked for, except any that an order of spins or orbitals brings, so the crystal may be unstable against one.", "The values with spin–orbit coupling rest on a further run, with no atom moved. All the others leave it out. In our tests on six compounds, our DFT code and VASP differed by 0.01 eV per atom on average in the coupling's effect on the formation energy.", "The hull is built from a list of measured and predicted phases of these elements, in the same method. Most of those were relaxed by a learned potential and then loosely by DFT, which in a few left the potential's cell as it was.", "In our tests the cohesive energies of 22 transition metals missed by 0.4 eV per atom on average, and a compound carries its elements' errors in proportion.", "The states at the Fermi level are averaged over about 0.1 eV.", "A label such as Pd1 counts that element's sites, in the structure's order.", "The formation energy is relative to fcc Pd (ferromagnetic in r²SCAN, unlike the real metal; the moments lower that metal by about 10 meV per Pd atom), fcc Pt and grey Sn.", "Our list of phases has no other structure of this formula, so none was compared.", "r²SCAN puts grey tin, the reference for Sn, about 0.1 eV per atom too far below white tin, the metal (against the real difference in Mehl et al., arXiv:2010.07168). So a metal's formation energy can be about 0.1 eV too high for each Sn atom, as our fit to measured intermetallics also finds, with a wide scatter. That changes its energy above the hull only where elemental Sn is a competing phase."], "structure": {"cell": {"a": 5.667, "b": 11.337, "c": 4.001}, "sites": [["Pd", "2a", 0, 0, 0], ["Pd", "4g", 0.0037, 0.2504, 0], ["Pd", "4h", 0.2466, 0.8741, 0.5], ["Pt", "2c", 0, 0.5, 0], ["Sn", "4h", 0.248, 0.6246, 0.5]], "relaxed_in": "r²SCAN", "before_relaxation": {"source": "a calculated one from the Alexandria database", "space_group": "Pbam", "cell": {"a": 5.717, "b": 11.437, "c": 4.04}, "sites": [["Pd", "2a", 0, 0, 0], ["Pd", "4g", 0.0024, 0.2506, 0], ["Pd", "4h", 0.2477, 0.8747, 0.5], ["Pt", "2c", 0, 0.5, 0], ["Sn", "4h", 0.249, 0.6251, 0.5]]}}, "values": {"formation_energy_eV_per_atom": -0.492, "energy_above_hull_meV_per_atom": 0, "cohesive_energy_eV_per_atom": 4.58, "band_gap_eV": 0.0, "states_at_fermi_level_per_eV_per_atom": 0.2, "unenhanced_sommerfeld_coefficient_mJ_per_K2_per_mol_of_atoms": 0.48, "density_g_per_cm3": 12.46, "volume_Å3_per_atom": 16.06, "magnetic_order": "none", "formation_energy_with_spin_orbit_eV_per_atom": -0.48, "band_gap_with_spin_orbit_eV": 0.0, "states_at_fermi_level_with_spin_orbit_per_eV_per_atom": 0.24, "dimensions_of_bonding": 3, "is_polar": false, "nearest_neighbours_Å": {"Pd–Pd": 2.82, "Pt–Sn": 2.82}, "neighbours": {"Pd1": "6 Pd (4 at 2.83 and 2 at 2.84 Å), 2 Pt at 2.83 Å and 4 Sn at 2.83 Å [cuboctahedron]", "Pd2": "7 Pd (2 at 2.82, 4 at 2.83 and 1 at 2.84 Å), 1 Pt at 2.83 Å and 4 Sn (2 at 2.83 and 2 at 2.84 Å) [cuboctahedron]", "Pd3": "6 Pd (2 at 2.82 and 4 at 2.83 Å), 4 Sn (2 at 2.83 and 2 at 2.84 Å) and 2 Pt at 2.85 Å [cuboctahedron]", "Pt": "4 Sn at 2.82 Å and 8 Pd (4 at 2.83 and 4 at 2.85 Å) [cuboctahedron]", "Sn": "2 Pt at 2.82 Å and 10 Pd (6 at 2.83 and 4 at 2.84 Å) [cuboctahedron]"}, "shortest_distances_of_other_pairs_Å": {"Sn–Sn": 3.99}, "lowest_mixture_of_other_formulas": [{"formula": "Pd3Sn", "space_group": "Pm-3m", "share_of_atoms": 0.5, "formation_energy_eV_per_atom": -0.5, "structure_is_from": "the Materials Project"}, {"formula": "Pd2PtSn", "space_group": "P4/mmm", "share_of_atoms": 0.5, "formation_energy_eV_per_atom": -0.481, "structure_is_from": "Alexandria"}], "energy_above_that_mixture_meV_per_atom": -1}, "notes_on_the_results": {"notes": ["The relaxed crystal is itself among the listed phases, one from Alexandria.", "No lower state came from starting with parallel or opposed spins.", "It has no gap, as the valence and conduction bands overlap, by at least 0.29 eV.", "With spin–orbit coupling it has no gap, as the valence and conduction bands overlap by at least 0.27 eV. Without it there is none, as they overlap by at least 0.29 eV. The two overlaps come from different k-points, so a change in them needn't all be the coupling's."]}, "run_times": {"relaxation_and_ground_state": ["The learned potential PET-MAD, first guess at the structure, which DFT may not use (16 atoms): 11 s on 4 vCPUs (Intel Xeon).", "Our DFT code, r²SCAN single point, 4 runs (16 atoms): from 20 s (32 k-points, spin-polarised) to 37 s (162 k-points, light settings) on 4 vCPUs, summing to 2.0 min.", "Our DFT code, r²SCAN single point, 9 runs: from 11 s (16 atoms, 324 k-points) to 49 s (32 atoms, 81 k-points, spin-polarised, light settings) on 16 vCPUs, summing to 3.5 min.", "Our DFT code, r²SCAN relaxation (16 atoms, 140 k-points, 4 steps): 13 s on 16 vCPUs (AMD EPYC).", "Our DFT code, r²SCAN single point with band energies, 4 runs (16 atoms, 180 k-points): from 12 s (bands at 25 k-points) to 32 s (bands at 522 k-points) on 16 vCPUs (AMD EPYC), summing to 83 s.", "Our DFT code, r²SCAN single point with density of states (16 atoms, 72 k-points, 576-point k-mesh for the density of states): 18 s on 16 vCPUs (AMD EPYC).", "Our DFT code, r²SCAN+SOC single point with density of states (16 atoms, 72 k-points, 576-point k-mesh for the density of states): 38 s on 16 vCPUs (AMD EPYC).", "Our DFT code, r²SCAN+SOC single point with band energies (16 atoms, 72 k-points, bands at 15 k-points): 21 s on 16 vCPUs (AMD EPYC).", "Together these used 1.8 vCPU-hours."]}}